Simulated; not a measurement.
{"formula": "Cs2HgGeTe4", "space_group": "I-42m", "property": "orbital make-up of the electronic states", "method": {"name": "r²SCAN+rVV10, with Löwdin's projections of the states", "program": "our DFT code", "known_error": "In our tests on 61 crystals, our DFT code and VASP agreed within 0.05 eV on a centre and 1 point on a share nine times in ten, but another choice of orbitals often changes a share by 10 to 60% of itself, and typically moves a centre by 0.1 eV, or by 0.3 for an early metal's d and 0.7 for a metal's p."}, "notes": ["Our DFT code projects the states on free atoms' orbitals, made orthogonal by Löwdin's method, and our own script averages over energy, so counts and shares are approximate.", "A shell's centre is the mean energy of the middle 80% of its filled states, over all its element's atoms, and its marks are the means around their 10% and 90% points. Its count includes its share of the bonds, so a formally empty shell has one too.", "Energies are from the valence-band top, and states are counted down to −17 eV. A shell may have gaps between its marks, so its centre is a mean and needn't be a level. Weight in a distant band can pull a mark far out, and the centre too.", "The shares of the highest filled and the lowest empty state are means over any states that are degenerate with them. Those within 0.3 eV can differ, since a flatter band nearby can outweigh that state.", "The rest of the states lies in shells that aren't named, such as most elements' outer s, or in no orbital, as between the atoms. Most metals' empty p shells aren't projected on, so their neighbours' counts and shares take in part of that weight.", "The empty d shell of Cs isn't projected on, so the other atoms' shares take in part of that weight.", "These states are calculated without spin–orbit coupling, which would split Cs 5p, Hg 5d and Te 5p.", "The remaining notes are on the crystal's structure and ground state.", "Without spin–orbit coupling, a narrow gap in r²SCAN+rVV10 of a compound of Sb, Te, Hg or Tl can be too wide as well as too narrow.", "With spin–orbit coupling a gap in r²SCAN+rVV10 is usually too narrow, so it needn't be nearer the real one than the gap without."], "values": {"filled_shells": {"Cs 5p": {"electrons_per_atom": 6.0, "centre_eV": -8.41, "lower_mark_eV": -9.1, "upper_mark_eV": -7.9}, "Hg 5d": {"electrons_per_atom": 10.0, "centre_eV": -6.41, "lower_mark_eV": -6.6, "upper_mark_eV": -6.1}, "Ge 4s": {"electrons_per_atom": 1.4, "centre_eV": -8.95, "lower_mark_eV": -11.9, "upper_mark_eV": -6.6}, "Ge 4p": {"electrons_per_atom": 2.4, "centre_eV": null, "lower_mark_eV": null, "upper_mark_eV": -2.3}, "Te 5s": {"electrons_per_atom": 1.8, "centre_eV": -10.32, "lower_mark_eV": -11.7, "upper_mark_eV": -6.3}, "Te 5p": {"electrons_per_atom": 4.7, "centre_eV": -1.55, "lower_mark_eV": -4.5, "upper_mark_eV": -0.4}}, "shares_within_0.3_eV_of_the_valence_band_top_percent": {"Te 5p": 93, "Hg 5d": 2, "Ge 4p": 1, "the rest": 3}, "shares_within_0.3_eV_of_the_conduction_band_bottom_percent": {"Te 5p": 58, "Ge 4s": 21, "Ge 4p": 1, "the rest": 19}, "shares_of_the_highest_filled_state_percent": {"Te 5p": 95, "Hg 5d": 2, "the rest": 3}, "shares_of_the_lowest_empty_state_percent": {"Te 5p": 56, "Ge 4s": 22, "the rest": 22}}, "structure": {"cell": {"a": 9.025, "c": 7.425}, "sites": [["Cs", "4c", 0, 0.5, 0], ["Hg", "2a", 0, 0, 0], ["Ge", "2b", 0, 0, 0.5], ["Te", "8i", 0.1587, 0.1587, 0.2762]], "relaxed_in": "r²SCAN+rVV10", "starting_structure": "a calculated one, made by putting other elements into a structure from the Materials Project or the Crystallography Open Database and relaxing it with the learned potential PET-OMat"}, "ground_state": {"method": "r²SCAN+rVV10", "program": "our DFT code", "energy_above_hull_meV_per_atom": 1, "magnetic_order": "none"}, "notes_on_the_results": {"notes": ["Part of Ge 4p lies far down, among the s bands, which pull its lower mark down to −10.6 eV, and can pull its centre too, which comes out at −4.31 eV, so neither is given as a value.", "The highest energy at which Cs 5p holds most of the states is −7.67 eV, and the next band begins 0.35 eV above that."]}, "run_times": {"this_property": ["Our DFT code, r²SCAN+rVV10 single point with density of states (8 atoms, 5×5×5 k-mesh, 10×10×10 k-mesh for the density of states): 48 s on 16 vCPUs (Intel Xeon)."]}}